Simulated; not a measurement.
{"formula": "Ca4PdO6", "space_group": "R-3c", "property": "elastic stiffness", "method": {"name": "r²SCAN, from the stresses under strains of about 1% with the atoms relaxed, at 0 K", "program": "dft", "known_error": "In our tests of r²SCAN on semiconductors and insulators without moments, the bulk modulus was typically 6% from the measured one (167 crystals), and the shear modulus 4%, mostly too high (57)."}, "notes": ["The constants are the independent ones, in Voigt's notation, with x along a and y in the plane of a and b.", "The first three moduli are a polycrystal's, as Hill's means of Reuss's and Voigt's bounds, and they give the sound speeds and the Debye temperature. The hydrostatic bulk modulus is a single crystal's, in the limit of zero pressure. The minimum conductivity is Cahill's estimate of what vibrations alone would carry in the same solid fully disordered, at high temperature, and isn't the crystal's.", "An elastically stable crystal can still have unstable vibrations.", "The remaining notes are on the crystal's structure and ground state.", "In our tests on compounds of Rh, Ir, Pd, Pt or Au with oxygen or a halogen, the gap in r²SCAN was typically 30 to 50% narrower than HSE06's, which may itself be too wide."], "values": {"bulk_modulus_GPa": 120, "shear_modulus_GPa": 60.7, "young_modulus_GPa": 156, "poisson_ratio": 0.28, "elastically_stable": true, "elastic_constants_GPa": {"C11": 179, "C12": 84.6, "C13": 76.5, "C33": 255, "C44": 72.7, "C14": 13.6}, "density_g_per_cm3": 4.33, "hydrostatic_bulk_modulus_GPa": 119, "bulk_modulus_bounds_GPa": [119, 121], "shear_modulus_bounds_GPa": [57.7, 63.7], "universal_anisotropy_index": 0.53, "bulk_over_shear_modulus": 1.98, "young_moduli_along_x_y_z_GPa": [127, 127, 211], "linear_compressibilities_along_x_y_z_per_TPa": [3.21, 3.21, 1.99], "longitudinal_sound_speed_km_per_s": 6.81, "transverse_sound_speed_km_per_s": 3.74, "mean_sound_speed_km_per_s": 4.17, "debye_temperature_K": 533, "minimum_lattice_thermal_conductivity_W_per_m_K": 1.5}, "structure": {"cell": {"a": 9.28, "c": 11.182}, "sites": [["Ca", "6a", 0, 0, 0.25], ["Ca", "18e", 0.3662, 0, 0.25], ["Pd", "6b", 0, 0, 0], ["O", "36f", 0.0331, 0.1917, 0.3957]], "relaxed_in": "r²SCAN", "starting_structure": "a calculated one from the Materials Project"}, "ground_state": {"method": "r²SCAN", "program": "dft", "energy_above_hull_meV_per_atom": 0, "magnetic_order": "none"}, "run_times": {"this_property": ["r²SCAN relaxation in a fixed cell for the elastic constants, 4 runs (22 atoms, 80 k-points): from 11 s (3 steps) to 15 s (4 steps) on 16 vCPUs (AMD EPYC), summing to 51 s."]}}